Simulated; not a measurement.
{"formula": "ZnInBr3", "space_group": "P1", "property": "refractive index and optical absorption", "method": {"name": "r²SCAN+rVV10 by independent particles, moved to HSE06's gap, without excitons, local fields, phonons or spin–orbit coupling", "program": "dft", "known_error": "In our tests on 54 crystals with direct gaps over 1.2 eV, it missed the refractive index measured below the gap by 3% on average, while Abbe numbers were about a quarter too high, and absorption near the edge was often only half the measured."}, "notes": ["The onsets share the error of HSE06's gap. In our tests on 31 oxides and halides of Zn, Cd, Ga, In, Ge, Sn or Sb, HSE06's gap was nearly always narrower than the measured one, by 0.55 eV on average.", "Coordinates of k are in the reciprocal axes of the conventional cell.", "The remaining notes are on the crystal's structure and ground state.", "The gap of a halide in r²SCAN+rVV10 is typically 25 to 35% too narrow, by our tests."], "caution": "Some of these results are doubtful; see the notes after them.", "values": {"refractive_index_at_long_wavelengths": 2.07, "electronic_permittivity": 4.28, "refractive_index_at_589_nm": 2.16, "refractive_index_at_589_nm_by_polarisation": {"at 41° from c": 2.12, "at 50° from c": 2.17, "at 39° from a": 2.2}, "birefringence_at_long_wavelengths": 0.067, "birefringence_at_589_nm": 0.08, "abbe_number": 16, "onset_of_direct_absorption_at_1_per_μm_eV": 3.76, "onset_above_band_gap_eV": 0.06, "onset_of_direct_absorption_at_10_per_μm_eV": 4.12, "direct_absorption_at_589_nm_per_μm": 0, "efficiency_of_an_ideal_solar_cell_0.5_μm_thick_by_direct_absorption_percent": 0.4}, "structure": {"cell": {"a": 6.625, "b": 6.337, "c": 7.549, "alpha": 78.56, "beta": 90.05, "gamma": 86.14}, "sites": [["Zn", "1a", 0, 0, 0], ["Zn", "1a", 0.496, 0.0651, 0.701], ["In", "1a", 0.054, 0.6859, 0.5737], ["In", "1a", 0.5645, 0.5337, 0.14], ["Br", "1a", 0.041, 0.6208, 0.009], ["Br", "1a", 0.304, 0.2642, 0.4526], ["Br", "1a", 0.3458, 0.1184, 0.9867], ["Br", "1a", 0.5281, 0.6921, 0.6871], ["Br", "1a", 0.84, 0.1837, 0.7139], ["Br", "1a", 0.8171, 0.0782, 0.2485]], "relaxed_in": "r²SCAN+rVV10", "starting_structure": "a calculated one from the Open Quantum Materials Database"}, "ground_state": {"method": "r²SCAN+rVV10", "program": "dft", "energy_above_hull_meV_per_atom": 22, "magnetic_order": "none"}, "notes_on_the_results": {"notes": ["Every transition is moved up by 0.51 eV, which makes the least direct gap 3.74 eV, as in HSE06. The band gap in HSE06 is 3.70 eV, and without phonons nothing is absorbed between the two.", "The transition across r²SCAN+rVV10's least direct gap, at a point near k = (−0.41, 0.01, 0.5), is allowed: its Kane energy 2|p|²/m is 1.28 eV, as a mean over polarisations.", "Some polarisation reaches 1 per μm at 3.74 eV, and at 3.99 eV all of them do, a spread of 0.24 eV. The first polarisation lies at 29° from a and the last at 30° from b, 89° apart.", "Up to 11 eV, the mean ε₂, smoothed by 0.1 eV, has peaks of 5.8 at 6.3 eV and 3.7 at 9.7 eV.", "Spin–orbit coupling, which is left out, narrows the band gap by 0.07 eV, and may move the onsets by as much.", "The remaining notes are on the crystal's structure and ground state.", "The crystal's relaxation moved far from the starting structure."]}, "run_times": {"this_property": ["HSE06 single point with band energies (10 atoms, 3×3×3 k-mesh, bands at 10 k-points): 44 s on 16 vCPUs (Intel Xeon).", "r²SCAN+rVV10 single point with independent-particle optics (10 atoms, 60 k-points, 101 bands, k·p interpolation between the k-points): 56 s on 4 vCPUs (AMD EPYC).", "r²SCAN+rVV10 single point with independent-particle optics (10 atoms, 60 k-points, 1 k-point for the optics, 23 empty bands): 51 s on 4 vCPUs (AMD EPYC).", "Together these used 19 vCPU-minutes."]}}